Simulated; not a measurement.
{"formula": "RbMgCl3", "space_group": "P6_3/mmc", "property": "large polarons", "method": {"name": "r²SCAN+rVV10, by Fröhlich's model and Feynman's solution of it, from the band masses, the Born charges and the vibrations at Γ, with the response to a field in r²SCAN", "program": "dft", "known_error": "In our tests on six simple semiconductors and halides, the electrons' coupling lay within 20% of the value that follows from measurements in five (listed by Devreese, arXiv:cond-mat/0004497) and was half of it in CuCl (whose measured phonon we took from memory), and holes, edges of d or f bands and compounds of Pb, Bi or Po weren't tested."}, "notes": ["Masses are in electron masses, at the polar phonons' energy from each band edge, and α is the Fröhlich coupling. The model leaves out short-range forces, which can trap a carrier whatever its α.", "The remaining notes are on the crystal's structure and ground state.", "The gap of a halide in r²SCAN+rVV10 is typically 25 to 35% too narrow, by our tests."], "caution": "Some of these results are doubtful; see the notes after them.", "structure": {"cell": {"a": 7.036, "c": 11.773}, "sites": [["Rb", "2a", 0, 0, 0], ["Rb", "2c", "1/3", "2/3", 0.25], ["Mg", "4f", "1/3", "2/3", 0.6184], ["Cl", "6g", 0.5, 0, 0], ["Cl", "6h", 0.8274, 0.6548, 0.25]], "relaxed_in": "r²SCAN+rVV10", "starting_structure": "a calculated one from the Materials Project"}, "values": {"electron_frohlich_coupling": 3.68, "electron_polaron_binding_meV": 97, "electron_polaron_mass_m_e": 0.86, "hole_frohlich_coupling": 7.43, "hole_polaron_binding_meV": null, "hole_polaron_mass_m_e": null, "mean_longitudinal_polar_phonon_meV": 25}, "ground_state": {"method": "r²SCAN+rVV10", "program": "dft", "energy_above_hull_meV_per_atom": 0, "magnetic_order": "none"}, "notes_on_the_results": {"notes": ["ε∞ is 2.66 and ε₀ is 7.64, and 1/ε∞ − 1/ε₀, as a mean over directions, is 0.245. The longitudinal polar modes that screen most lie between 11 and 44 meV. One mean stands for them only roughly.", "Electrons, at Γ: the conductivity mass is 0.38, and α uses ⟨√m⟩² = 0.38. Summed over the polar modes, α is 3.68, and with a mean phonon of 25 meV the length √(ħ/2mω) is 20.1 Å. The polaron is bound by 97.2 meV, and its mass is 0.86.", "Holes, at Γ: the conductivity mass is 1.5, and α uses ⟨√m⟩² = 1.5. Summed over the polar modes, α is 7.43, and with a mean phonon of 25 meV the length √(ħ/2mω) is 10.0 Å. The polaron is bound by 219 meV, and its mass is 35. The polaron's binding and mass count as no value, since so strongly coupled a carrier may well trap itself and hop, which a large polaron's model doesn't describe.", "The lowest vibration at Γ, at 5 cm⁻¹, is too near zero to tell whether the crystal would distort."]}, "run_times": {"this_property": ["r²SCAN+rVV10 finite-difference Γ-point phonons with their ground state (20 atoms, 32 k-points): 56 s on 16 vCPUs (AMD EPYC).", "r²SCAN DFPT permittivity and Born charges with their ground state (20 atoms, 32 k-points, further k-points of its own for the field's response): 19 s on 16 vCPUs (AMD EPYC).", "r²SCAN+rVV10 single point with band energies (20 atoms, 32 k-points, bands at 42 k-points): 12 s on 16 vCPUs (AMD EPYC).", "Together these used 23 vCPU-minutes."]}}